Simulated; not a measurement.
{"formula": "Ba2ScInTe5", "space_group": "Cmc2_1", "property": "spin–orbit splittings at the band edges", "method": {"name": "r²SCAN with spin–orbit coupling", "program": "dft", "known_error": "In our tests on 11 semiconductors with no atom heavier than tellurium, r²SCAN's split-off energies were typically 5% under the measured ones (in Carrier and Wei, arXiv:cond-mat/0403409), while its gaps are usually too narrow, and its spin splittings have had only one test against measurement (Sakano et al., arXiv:1205.3005)."}, "notes": ["The bands, and so the gap, were made self-consistent with spin–orbit coupling, with no atom moved.", "Coordinates of k are in the reciprocal axes of the conventional cell.", "The remaining notes are on the crystal's structure and ground state.", "Without spin–orbit coupling, a narrow gap in r²SCAN+rVV10 of a compound of Sb, Te, Hg or Tl can be too wide as well as too narrow.", "With spin–orbit coupling a gap in r²SCAN+rVV10 is usually too narrow, so it needn't be nearer the real one than the gap without."], "caution": "Some of these results are doubtful; see the notes after them.", "values": {"r²SCAN_gap_without_the_coupling_eV": 1.18, "r²SCAN_gap_with_the_coupling_eV": 0.94, "valence_top_at": "near k = (0.01, 0.01, 0)", "conduction_bottom_at": "near k = (0.01, 0.01, 0)", "valence_spin_splitting_meV": 0, "valence_spin_splitting_coefficient_α_eV_Å": 0.23, "conduction_spin_splitting_meV": 10, "conduction_spin_splitting_coefficient_α_eV_Å": 0.5}, "structure": {"cell": {"a": 4.477, "b": 20.053, "c": 14.099}, "sites": [["Ba", "4a", 0, 0.1203, 0], ["Ba", "4a", 0, 0.1328, 0.3715], ["Sc", "4a", 0, 0.2104, 0.6654], ["In", "4a", 0, 0.443, 0.2494], ["Te", "4a", 0, 0.0533, 0.6306], ["Te", "4a", 0, 0.2915, 0.031], ["Te", "4a", 0, 0.3071, 0.3124], ["Te", "4a", 0, 0.3516, 0.6831], ["Te", "4a", 0, 0.4955, 0.9216]], "relaxed_in": "r²SCAN+rVV10", "starting_structure": "a calculated one from the Alexandria database"}, "ground_state": {"method": "r²SCAN+rVV10", "program": "dft", "energy_above_hull_meV_per_atom": 5, "magnetic_order": "none"}, "notes_on_the_results": {"notes": ["Without the coupling, the valence edge at Γ has three levels within 70 meV. With it, the second pair of levels there lies 62 meV lower than the first, and the third 428 meV lower. The closest fit to one threefold level has a split-off energy of 393 meV. That doesn't count as a value, since without the coupling another level lies only 267 meV beyond them, and may be among those pairs.", "Without the coupling, the conduction edge isn't a threefold level that lies clear of the other bands, so it gets no split-off energy.", "Spins at the valence edge: the band's two branches lie within 1 meV of each other. Near Γ they part by 2αk, with a linear coefficient α of 0.23 eV Å along [0 1 0] and next to nothing across it. The spins keep mostly to one axis, along [1 0 0]. Their component along it makes up 100% of their squared length, with each direction of k weighted by its splitting squared. Rashba's pattern makes up 52% of the spins' squared length, with the same weights.", "Spins at the conduction edge: the band's two branches lie 9.7 meV apart. The edge lies 0.010 Å⁻¹ from Γ, where time reversal makes them meet, and 2.5 meV lower than the band there. Near Γ they part by 2αk, with a linear coefficient α of 0.50 eV Å along [1 0 0], 0.08 along [0 1 0], and next to nothing at right angles to both. The spins keep mostly to one axis, along [0 1 0]. Their component along it makes up 98% of their squared length, with each direction of k weighted by its splitting squared. Rashba's pattern makes up 65% of the spins' squared length, with the same weights."]}, "run_times": {"this_property": ["r²SCAN single point (18 atoms, 20 k-points): 22 s on 4 vCPUs (AMD EPYC).", "r²SCAN single point (18 atoms, 81 k-points): 16 s on 16 vCPUs (AMD EPYC).", "r²SCAN single point with band energies (18 atoms, 20 k-points, bands at 26 k-points): 17 s on 16 vCPUs (AMD EPYC).", "r²SCAN single point with band energies (18 atoms, 20 k-points, bands at 9 k-points): 35 s on 4 vCPUs (AMD EPYC).", "r²SCAN+SOC single point with band energies (18 atoms, 20 k-points, with a search for the band edges over many further k-points): 2.6 min on 16 vCPUs (AMD EPYC).", "Together these used 54 vCPU-minutes."]}}